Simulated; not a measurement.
{"formula": "Ca2RhAu", "space_group": "P4/mmm", "property": "electric field gradients and quadrupole couplings", "method": {"name": "r²SCAN", "program": "dft", "known_error": "These runs use's own PAW data, which differ from the ground state's."}, "notes": ["The gradients are for atoms at rest. Vzz is the tensor's principal value of largest size. A coupling is the size of eQVzz/h, for the isotope's tabulated quadrupole moment Q (Stone, IAEA, INDC(NDS)-0833, 2021).", "Spin–orbit coupling is left out, which can move the gradients at and beside Au. In our tests it moved some heavy elements' by next to nothing, and Bi's in Bi₂Se₃ by over half."], "caution": "Some of these results are doubtful; see the notes after them.", "structure": {"cell": {"a": 5.008, "c": 3.428}, "sites": [["Ca", "2e", 0, 0.5, 0.5], ["Rh", "1a", 0, 0, 0], ["Au", "1c", 0.5, 0.5, 0]], "relaxed_in": "r²SCAN", "starting_structure": "a calculated one from the Alexandria database"}, "values": {"sites": {"Ca": {"Vzz_1e21_V_per_m2": -1.24, "asymmetry": 0.3, "isotope": "43Ca", "quadrupole_coupling_size_MHz": 1.22, "highest_NQR_line_MHz": 0.26}, "Rh": {"Vzz_1e21_V_per_m2": -3.16, "asymmetry": 0.0}, "Au": {"Vzz_1e21_V_per_m2": 9.52, "asymmetry": 0.0, "Vzz_axis": "along c", "isotope": "197Au", "quadrupole_coupling_size_MHz": 126, "highest_NQR_line_MHz": 63.0}}}, "ground_state": {"method": "r²SCAN", "program": "dft", "energy_above_hull_meV_per_atom": 80, "magnetic_order": "none"}, "notes_on_the_results": {"notes": ["By Löwdin's projections in the DFT code, Au's d orbitals hold 9.69 electrons, and dxy + dx²−y² − (dxz + dyz)/2 − dz² is −0.01, with z along the axis of Vzz. These counts move charge from anions to cations, so they compare only between sites with like neighbours, and to about 0.03 electron. A positive imbalance makes Vzz more positive, but uneven p orbitals, which aren't counted, often outweigh it.", "The gradient at Au is less sure than the known error says. Those of linear gold(I) were 11 to 38% too small, and those of square-planar gold(III) up to 1.9 mm/s off, most of all where the measured one is near zero.", "At Ca and Rh, a coarser mesh of k-points may change the gradient by up to a quarter, or by 0.04 × 10²¹ V/m² where it is small."]}, "run_times": {"this_property": ["r²SCAN single point with electric field gradients (4 atoms, 11,132 k-points): 89 s on 4 vCPUs (Intel Xeon).", "r²SCAN single point with electric field gradients on a coarser k-mesh as a check (4 atoms, 4,352 k-points): 26 s on 4 vCPUs (Intel Xeon).", "r²SCAN single point (4 atoms, 2,420 k-points): 30 s on 4 vCPUs (Intel Xeon).", "Together these used 9.7 vCPU-minutes."]}}